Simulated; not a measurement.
{"formula": "La3CBr5", "space_group": "C2/c", "property": "electric field gradients and quadrupole couplings", "method": {"name": "r²SCAN+rVV10", "program": "dft", "known_error": "In our tests on 74 crystals, 83 quadrupole couplings of various elements lay typically 10% from the measured ones, and within 25% four times in five, though small ones can be far off."}, "notes": ["The gradients are for atoms at rest. Vzz is the tensor's principal value of largest size. A coupling is the size of eQVzz/h, for the isotope's tabulated quadrupole moment Q (Stone, IAEA, INDC(NDS)-0833, 2021). A site's number counts its element's sites in the structure's order.", "The remaining notes are on the crystal's structure and ground state.", "The gap of a halide in r²SCAN+rVV10 is typically 25 to 35% too narrow, by our tests."], "caution": "Some of these results are doubtful; see the notes after them.", "values": {"sites": {"La1": {"Vzz_1e21_V_per_m2": -13.9, "asymmetry": 0.52, "isotope": "139La", "quadrupole_coupling_size_MHz": 69.1, "highest_NQR_line_MHz": 14.4}, "La2": {"Vzz_1e21_V_per_m2": -18.8, "asymmetry": 0.28, "isotope": "139La", "quadrupole_coupling_size_MHz": 93.7, "highest_NQR_line_MHz": 19.9}, "La3": {"Vzz_1e21_V_per_m2": 17.3, "asymmetry": 0.77, "isotope": "139La", "quadrupole_coupling_size_MHz": 86.4, "highest_NQR_line_MHz": 17.4}, "C": {"Vzz_1e21_V_per_m2": 0.61, "asymmetry": 0.43}, "Br1": {"Vzz_1e21_V_per_m2": 12.8, "asymmetry": 0.96, "Vzz_axis": "at 21° to its shortest bond (to La)", "isotope": "79Br", "quadrupole_coupling_size_MHz": 95.2, "highest_NQR_line_MHz": 54.4}, "Br2": {"Vzz_1e21_V_per_m2": 3.57, "asymmetry": 0.48, "Vzz_axis": "at 48° to its shortest bond (to La)", "isotope": "79Br", "quadrupole_coupling_size_MHz": 26.6, "highest_NQR_line_MHz": 13.8}, "Br3": {"Vzz_1e21_V_per_m2": -9.43, "asymmetry": 1.0, "isotope": "79Br", "quadrupole_coupling_size_MHz": 70.4, "highest_NQR_line_MHz": 40.6}, "Br4": {"Vzz_1e21_V_per_m2": 4.61, "asymmetry": 0.46, "Vzz_axis": "along a", "isotope": "79Br", "quadrupole_coupling_size_MHz": 34.4, "highest_NQR_line_MHz": 17.8}, "Br5": {"Vzz_1e21_V_per_m2": -8.23, "asymmetry": 0.12, "Vzz_axis": "at 76° to its shortest bond (to La)", "isotope": "79Br", "quadrupole_coupling_size_MHz": 61.4, "highest_NQR_line_MHz": 30.8}, "Br6": {"Vzz_1e21_V_per_m2": 8.23, "asymmetry": 0.92, "Vzz_axis": "towards a neighbouring La", "isotope": "79Br", "quadrupole_coupling_size_MHz": 61.5, "highest_NQR_line_MHz": 34.8}, "Br7": {"Vzz_1e21_V_per_m2": -11.5, "asymmetry": 0.75, "Vzz_axis": "at 82° to its shortest bond (to La)", "isotope": "79Br", "quadrupole_coupling_size_MHz": 85.9, "highest_NQR_line_MHz": 46.8}}}, "structure": {"cell": {"a": 14.189, "b": 10.874, "c": 14.583, "beta": 106.74}, "sites": [["La", "8f", 0.1398, 0.477, 0.4059], ["La", "8f", 0.1488, 0.1388, 0.1749], ["La", "8f", 0.1516, 0.1671, 0.9124], ["C", "8f", 0.2463, 0.359, 0.9208], ["Br", "4a", 0, 0, 0], ["Br", "4e", 0, 0.3032, 0.25], ["Br", "4e", 0, 0.642, 0.25], ["Br", "4e", 0, 0.9777, 0.25], ["Br", "8f", 0.0396, 0.3411, 0.019], ["Br", "8f", 0.2281, 0.1107, 0.4068], ["Br", "8f", 0.2392, 0.1231, 0.728]], "relaxed_in": "r²SCAN+rVV10", "starting_structure": "a calculated one from the Materials Project"}, "ground_state": {"method": "r²SCAN+rVV10", "program": "dft", "energy_above_hull_meV_per_atom": 0, "magnetic_order": "none"}, "notes_on_the_results": {"notes": ["By Löwdin's projections, Br1's p orbital along the axis of Vzz holds 1.72 electrons, and the two across it 1.86 each on average; Br3's p orbital along the axis of Vzz holds 1.89 electrons, and the two across it 1.77 each on average; Br7's p orbital along the axis of Vzz holds 1.88 electrons, and the two across it 1.75 each on average. These counts move charge from anions to cations, so they compare only between sites with like neighbours, and to about 0.03 electron. In our tests an imbalance of under 0.2 electron followed the gradient poorly.", "Where the asymmetry is near 1, Vzz's sign and axis say little.", "The remaining notes are on the crystal's structure and ground state.", "Learned potentials relaxed some other structures of this formula and put them higher, and DFT didn't calculate them, so one may still be lower."]}, "run_times": {"this_property": ["r²SCAN+rVV10 single point with electric field gradients (36 atoms, 48 k-points): 33 s on 16 vCPUs (AMD EPYC).", "r²SCAN+rVV10 single point (36 atoms, 48 k-points): 50 s on 16 vCPUs (AMD EPYC).", "Together these used 22 vCPU-minutes."]}}